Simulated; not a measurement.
{"formula": "ErCd2", "space_group": "P6/mmm", "property": "electric field gradients and quadrupole couplings", "method": {"name": "r²SCAN", "program": "our DFT code", "known_error": "In our tests on 74 crystals, 83 quadrupole couplings of various elements lay typically 10% from the measured ones, and within 25% four times in five, though small ones can be far off."}, "notes": ["The gradients are for atoms at rest. Vzz is the tensor's principal value of largest size.", "In our tests on five metals of lanthanides with 4f in the core, each relaxed in both codes, our DFT code's and VASP's gradients at atoms other than the lanthanide and Pt differed by up to a quarter, and small ones and their asymmetries by more.", "The remaining notes are on the crystal's structure and ground state.", "Er is calculated as trivalent, with its 4f electrons held in the core, so their moment and levels are left out. Its PAW file is pslibrary's, regenerated with an added f projector that was set by agreement with VASP."], "structure": {"cell": {"a": 4.88, "c": 3.426}, "sites": [["Er", "1a", 0, 0, 0], ["Cd", "2d", "1/3", "2/3", 0.5]], "relaxed_in": "r²SCAN", "starting_structure": "a calculated one from the Materials Project"}, "values": {"sites": {"Er": {"Vzz_1e21_V_per_m2": null}, "Cd": {"Vzz_1e21_V_per_m2": 13.3, "asymmetry": 0.0, "Vzz_axis": "along c"}}}, "ground_state": {"method": "r²SCAN", "program": "our DFT code", "energy_above_hull_meV_per_atom": 0, "magnetic_order_without_4f_moments": "none"}, "notes_on_the_results": {"notes": ["In 10²¹ V/m², Vzz comes out as −7.32 (asymmetry 0.00) at Er. That isn't given as a value, since the 4f electrons are frozen as a round shell, which leaves out their own gradient."]}, "run_times": {"this_property": ["Our DFT code, r²SCAN single point with electric field gradients (3 atoms, 17,457 k-points): 13 s on 16 vCPUs (AMD EPYC).", "Our DFT code, r²SCAN single point with electric field gradients (3 atoms, 6,936 k-points): 14 s on 4 vCPUs (AMD EPYC).", "Together these used 4.4 vCPU-minutes."]}}